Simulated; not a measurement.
{"formula": "Cs5NaCl6", "space_group": "C2/m", "property": "band gap", "method": {"name": "HSE06, without phonons or spin–orbit coupling, but for the values that name the coupling", "program": "dft"}, "notes": ["Coordinates of k are in the reciprocal axes of the conventional cell."], "structure": {"cell": {"a": 8.273, "b": 14.195, "c": 8.169, "beta": 109.69}, "sites": [["Cs", "2a", 0, 0, 0], ["Cs", "4g", 0, 0.324, 0], ["Cs", "4h", 0, 0.1639, 0.5], ["Na", "2d", 0, 0.5, 0.5], ["Cl", "4i", 0.2819, 0, 0.7379], ["Cl", "8j", 0.2219, 0.3517, 0.7247]], "relaxed_in": "r²SCAN+rVV10", "starting_structure": "a calculated one from the Alexandria database"}, "values": {"band_gap_eV": 6.06, "gap_type": "indirect, but nearly direct", "valence_top_at": "zone-boundary point k = (0, 1, 0)", "conduction_bottom_at": "Γ", "least_direct_gap_eV": 6.09, "least_direct_gap_at": "Γ", "band_gap_with_spin_orbit_eV": 6.02}, "ground_state": {"method": "r²SCAN+rVV10", "program": "dft", "energy_above_hull_meV_per_atom": 73, "band_gap_eV": 5.25, "magnetic_order": "none"}, "notes_on_the_results": {"notes": ["The gap with spin–orbit coupling is HSE06's, less the 0.04 eV that the coupling takes from the gap in r²SCAN on this structure."], "on_the_method": {"known_error": "In our tests on 19 halides to which it gave over 6 eV, HSE06 was 2 eV narrower than the measured gap on average."}}, "run_times": {"this_property": ["HSE06 single point with band energies (12 atoms, 18 k-points, bands at 6 k-points): 23 s on 16 vCPUs (Intel Xeon).", "r²SCAN single point, 2 runs (12 atoms): 11 s (3×3×3 k-mesh) and 22 s (100 k-points) on 4 vCPUs (Intel Xeon).", "r²SCAN single point with band energies, 2 runs (12 atoms, 3×3×3 k-mesh): 8 s (bands at 75 k-points) and 16 s (bands at 55 k-points) on 16 vCPUs.", "r²SCAN+SOC single point with band energies (12 atoms, 3×3×3 k-mesh, with a search for the band edges over many further k-points): 20 s on 16 vCPUs (Intel Xeon).", "Together these used 20 vCPU-minutes.", "Of these, the runs added for a study of the band edges with spin–orbit coupling (methods run: r²SCAN, r²SCAN+SOC) used 14 vCPU-minutes.", "A calculation may also rest on runs that weren't added for it."]}}